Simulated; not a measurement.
{"material": "Cd(0001) on HfO₂(101) (tetragonal zirconia structure)", "family": "metal films on oxides and halides", "design": {"metal": "Cd(0001)", "substrate": "t-HfO2(101)"}, "interface": "Cd(0001) on HfO₂(101) (tetragonal zirconia structure)", "metal_structure": "hcp", "model": "A clean film on a clean face, at 0 K. It is strained to a common cell with at least six of its atoms to a layer, and never to a smaller one or a multiple of that, even where the two lattices match, so it usually meets the face at many different sites. The work of adhesion is the work to part them, or twice the metal's surface energy if that is less. The contact angle follows from it by the Young–Dupré equation.", "method": "r²SCAN+rVV10 with PAW at 450 eV, in the DFT code. The learned potential PET-MAD searched for the face's reconstruction and the film's placing, and DFT relaxed the lowest that it found, with the ceramic's lower half held and the film's outer layers rigid. There is no dipole correction. The metal's surface energy is for the film's own strain, by r²SCAN+rVV10, with its own PAW datasets and a smooth cutoff centred on 390 eV. The crystal was strained in the plane as the film is, and its planes' spacing was relaxed. A slab of eight such planes, with one cell in the plane and so no room to reconstruct, was relaxed along its normal, and counted from that crystal. Left free, its planes had moved sideways by under 0.5 Å. With no strain that method gives 0.46 J/m², against 0.46 at 450 eV in the DFT code. Each material's crystal, the ceramic's surface energy and an insulator's band edges were calculated once beforehand, and aren't among this design's timed runs. The crystals and edges are from the DFT code, and a surface energy whose method isn't given above is from the DFT code.", "check_against_measurements": {"summary": "The work of adhesion was compared with published wetting, mostly read at second hand (Harding 1970, Ogino 1973, Li 1992, Gladkikh 2015, and others). Nearly all is of liquid drops, whose works were divided by 0.78, the median ratio of the liquids' measured tensions to the calculated surface energies. On 46 pairs, changes were 0.73 J/m² off, against 0.84 for predicting none, but changes of substrate alone were no better than predicting none, and Fe, Co and Ni on silica came out about 1 J/m² too low. So the least change is supported only for a change of metal. A single contact angle, fitted to all pairs, does better, at 0.60. Pairs that reacted in the laboratory were left out, though some are allowed here, such as Ti on MgO. The angle was not scored, and the height and the barrier are unchecked. Three pairs that were found later, on Y₂O₃ and BaTiO₃, were missed by 0.4 to 0.6 J/m², and leave those figures nearly as they are. Only 16 of the listed crystals were compared, so the rest are unchecked, as are films of Sb, Bi and compounds.", "properties": {"work of adhesion": {"bar": "missed, with an error in a change of 0.73 J/m² where at most 0.45 was allowed, and 73% of signs right where 80% were needed", "least_change_taken_as_resolved": "0.8 J/m²"}}, "failed": {"a work of adhesion's change between two substrates": "an error in a change of 0.68 J/m², against a bar of 0.45 and 0.60 for predicting no change"}}, "caution": "Some of these results are doubtful; see the notes after them.", "work_of_adhesion_J_per_m2": 0.49, "work_to_part_J_per_m2": 0.49, "work_to_part_before_sides_relax_J_per_m2": 0.53, "work_to_part_by_PET_MAD_J_per_m2": 0.22, "given_back_as_sides_relax_J_per_m2": {"film": 0.02, "ceramic": 0.03}, "contact_angle_degrees": 95, "metal_surface_energy_J_per_m2": 0.54, "ceramic_surface_energy_mean_of_both_faces_J_per_m2": 1.57, "first_layer_above_highest_ceramic_atom_angstrom": 2.6, "first_layer_to_nearest_ceramic_atom": {"Cd–O": {"least_angstrom": 2.37, "mean_angstrom": 3.11, "film_atoms": 8, "film_atoms_near_the_least": 1, "near_means_within_angstrom": 0.35}, "Cd–Hf": {"least_angstrom": 3.67, "mean_angstrom": 3.79, "film_atoms": 8, "film_atoms_near_the_least": 8, "near_means_within_angstrom": 0.35}}, "in_the_top_angstrom_of_a_cell_of_the_bare_face": "2 O and 2 Hf", "area_angstrom2": 67.3, "film_principal_strains": [0.0585, 0.041], "angle_as_laid_between_film_shortest_in_plane_bond_and_face_shortest_repeat_degrees": 30.4, "k_mesh": [4, 3, 1], "electron_barrier_with_HSE06_edges_eV": 1.93, "ceramic_HSE06_gap_on_its_mesh_eV": 6.36, "barrier_range_over_the_middle_atoms_eV": 0.27, "barrier_definition": "The bulk's HSE06 conduction edge, lined up on the electrostatic potential at the slab's middle atoms, less the slab's r²SCAN+rVV10 Fermi level. The range is the span of those atoms' line-ups. That span is between single sites of a thin, relaxed slab, and isn't the mean's error. In 173 test designs the innermost atoms alone moved the mean by at most about 0.25 eV.", "bulk_HSE06_and_r2SCAN_edges_seconds_on_16_CPUs": 11, "structure_relaxed_by_PET_MAD": {"cell_angstrom": [[-6.285, 0.0, 0.0], [0.0, -10.706, 0.0], [0.0, 0.0, 29.655]], "elements": ["O", "O", "O", "O", "O", "O", "Hf", "Hf", "Hf", "Hf", "Hf", "Hf", "O", "O", "O", "O", "O", "O", "O", "O", "O", "O", "O", "O", "Hf", "Hf", "Hf", "Hf", "Hf", "Hf", "O", "O", "O", "O", "O", "O", "O", "O", "O", "O", "O", "O", "Hf", "Hf", "Hf", "Hf", "Hf", "Hf", "O", "O", "O", "O", "O", "O", "Cd", "Cd", "Cd", "Cd", "Cd", "Cd", "Cd", "Cd", "Cd", "Cd", "Cd", "Cd", "Cd", "Cd", "Cd", "Cd", "Cd", "Cd", "Cd", "Cd", "Cd", "Cd", "Cd", "Cd", "Cd", "Cd", "Cd", "Cd", "Cd", "Cd", "Cd", "Cd"], "positions_angstrom": [[-1.037, -5.54, 5.5], [-1.037, -1.971, 5.5], [-1.037, -9.108, 5.5], [-4.501, -7.182, 5.749], [-4.501, -3.613, 5.749], [-4.501, -0.045, 5.749], [-2.248, -7.074, 6.448], [-2.248, -3.506, 6.448], [-2.248, -10.643, 6.448], [-5.469, -5.418, 6.359], [-5.469, -1.849, 6.359], [-5.469, -8.986, 6.359], [-3.081, -5.347, 7.045], [-3.081, -1.778, 7.045], [-3.081, -8.916, 7.045], [-0.379, -7.262, 7.266], [-0.379, -3.693, 7.266], [-0.379, -0.125, 7.266], [-5.237, -5.47, 8.417], [-5.237, -1.901, 8.417], [-5.237, -9.038, 8.417], [-2.503, -7.137, 8.719], [-2.503, -3.569, 8.719], [-2.503, 0.0, 8.719], [-0.207, -7.137, 9.303], [-0.207, -3.569, 9.303], [-0.207, 0.0, 9.303], [-3.35, -5.353, 9.303], [-3.35, -1.784, 9.303], [-3.35, -8.922, 9.303], [-1.072, -5.365, 9.975], [-1.063, -1.785, 9.966], [-1.094, -8.928, 9.951], [-4.614, -7.25, 10.192], [-4.644, -3.676, 10.208], [-4.595, -0.137, 10.202], [-3.222, -5.44, 11.356], [-3.164, -1.961, 11.391], [-3.216, -9.026, 11.365], [-0.418, -7.17, 11.638], [-0.494, -3.579, 11.696], [-0.406, -10.682, 11.602], [-4.426, -7.181, 12.244], [-4.44, -3.638, 12.26], [-4.39, -0.043, 12.253], [-1.354, -5.377, 12.193], [-1.275, -1.705, 12.155], [-1.352, -8.898, 12.168], [-5.349, -5.411, 12.915], [-5.328, -1.806, 12.891], [-5.294, -8.975, 12.965], [-2.514, -7.243, 13.097], [-2.614, -3.859, 13.262], [-2.483, -0.111, 13.097], [-10.341, -11.935, 16.13], [-7.17, -11.976, 16.158], [-8.692, -9.285, 16.077], [-10.299, -6.604, 16.168], [-5.581, -9.234, 15.85], [-7.191, -6.568, 16.14], [-8.79, -14.602, 15.597], [-5.621, -14.626, 16.16], [-8.723, -12.884, 18.712], [-5.572, -12.855, 18.798], [-7.126, -10.179, 18.744], [-8.706, -7.508, 18.772], [-10.289, -10.165, 18.731], [-5.574, -7.523, 18.751], [-7.158, -15.521, 18.75], [-10.254, -15.516, 18.713], [-10.276, -11.948, 21.37], [-7.134, -11.948, 21.37], [-8.705, -9.271, 21.37], [-10.276, -6.595, 21.37], [-5.562, -9.271, 21.37], [-7.134, -6.595, 21.37], [-8.705, -14.624, 21.37], [-5.562, -14.624, 21.37], [-8.705, -12.84, 24.155], [-5.563, -12.84, 24.155], [-7.134, -10.164, 24.155], [-8.705, -7.487, 24.155], [-10.276, -10.164, 24.155], [-5.563, -7.487, 24.155], [-7.134, -15.516, 24.155], [-10.276, -15.516, 24.155]]}, "structure_relaxed_by_DFT": {"cell_angstrom": [[-6.285, 0.0, 0.0], [0.0, -10.706, 0.0], [0.0, 0.0, 29.655]], "elements": ["O", "O", "O", "O", "O", "O", "Hf", "Hf", "Hf", "Hf", "Hf", "Hf", "O", "O", "O", "O", "O", "O", "O", "O", "O", "O", "O", "O", "Hf", "Hf", "Hf", "Hf", "Hf", "Hf", "O", "O", "O", "O", "O", "O", "O", "O", "O", "O", "O", "O", "Hf", "Hf", "Hf", "Hf", "Hf", "Hf", "O", "O", "O", "O", "O", "O", "Cd", "Cd", "Cd", "Cd", "Cd", "Cd", "Cd", "Cd", "Cd", "Cd", "Cd", "Cd", "Cd", "Cd", "Cd", "Cd", "Cd", "Cd", "Cd", "Cd", "Cd", "Cd", "Cd", "Cd", "Cd", "Cd", "Cd", "Cd", "Cd", "Cd", "Cd", "Cd"], "positions_angstrom": [[-1.037, -5.54, 5.5], [-1.037, -1.971, 5.5], [-1.037, -9.108, 5.5], [-4.501, -7.182, 5.749], [-4.501, -3.613, 5.749], [-4.501, -0.045, 5.749], [-2.248, -7.074, 6.448], [-2.248, -3.506, 6.448], [-2.248, -10.643, 6.448], [-5.469, -5.418, 6.359], [-5.469, -1.849, 6.359], [-5.469, -8.986, 6.359], [-3.081, -5.347, 7.045], [-3.081, -1.778, 7.045], [-3.081, -8.916, 7.045], [-0.379, -7.262, 7.266], [-0.379, -3.693, 7.266], [-0.379, -0.125, 7.266], [-5.237, -5.47, 8.417], [-5.237, -1.901, 8.417], [-5.237, -9.038, 8.417], [-2.503, -7.137, 8.719], [-2.503, -3.569, 8.719], [-2.503, 0.0, 8.719], [-0.207, -7.137, 9.303], [-0.207, -3.569, 9.303], [-0.207, 0.0, 9.303], [-3.35, -5.353, 9.303], [-3.35, -1.784, 9.303], [-3.35, -8.922, 9.303], [-1.079, -5.366, 9.909], [-1.073, -1.787, 9.906], [-1.093, -8.931, 9.896], [-4.612, -7.236, 10.178], [-4.628, -3.671, 10.181], [-4.602, -0.117, 10.183], [-3.194, -5.439, 11.335], [-3.165, -1.931, 11.353], [-3.201, -9.016, 11.342], [-0.472, -7.164, 11.58], [-0.514, -3.578, 11.603], [-0.463, -10.695, 11.571], [-4.413, -7.178, 12.229], [-4.424, -3.625, 12.229], [-4.398, -0.047, 12.233], [-1.33, -5.351, 12.193], [-1.295, -1.726, 12.184], [-1.344, -8.895, 12.186], [-5.361, -5.399, 12.805], [-5.345, -1.817, 12.796], [-5.334, -8.967, 12.858], [-2.544, -7.249, 13.074], [-2.582, -3.776, 13.16], [-2.528, -0.113, 13.067], [-10.341, -11.881, 15.864], [-7.166, -11.937, 15.795], [-8.705, -9.233, 15.786], [-10.307, -6.576, 15.9], [-5.599, -9.209, 15.58], [-7.176, -6.54, 15.778], [-8.76, -14.566, 15.522], [-5.594, -14.589, 15.853], [-8.743, -12.876, 18.389], [-5.602, -12.844, 18.457], [-7.161, -10.187, 18.427], [-8.72, -7.5, 18.431], [-10.308, -10.155, 18.442], [-5.611, -7.522, 18.425], [-7.168, -15.52, 18.432], [-10.298, -15.524, 18.442], [-10.305, -11.935, 21.036], [-7.162, -11.935, 21.036], [-8.734, -9.259, 21.036], [-10.305, -6.582, 21.036], [-5.591, -9.259, 21.036], [-7.162, -6.582, 21.036], [-8.734, -14.612, 21.036], [-5.591, -14.612, 21.036], [-8.734, -12.827, 23.822], [-5.591, -12.827, 23.822], [-7.162, -10.151, 23.822], [-8.734, -7.474, 23.822], [-10.305, -10.151, 23.822], [-5.591, -7.474, 23.822], [-7.162, -15.504, 23.822], [-10.305, -15.504, 23.822]]}, "notes_on_the_results": {"warnings": ["To fit the cell, the film's area is enlarged by over 5%. The metal's surface energy is that strained film's. The comparison with measurements used unstrained ones, so it doesn't test this one.", "The work to part, the contact angle and any cap on the work of adhesion are the strained film's too. A thick film or a drop would shed the strain, and its values would need a less strained cell."]}, "run_times": ["search of a film's placings with PET-MAD (86 atoms): 40 s on 16 vCPUs (Intel Xeon).", "r²SCAN+rVV10 relaxation of a slab, 5 runs (32 to 86 atoms): 24 to 1,868 s each on 16 vCPUs (AMD EPYC, Intel Xeon).", "r²SCAN+rVV10 levels of a slab (86 atoms): 92 s on 16 vCPUs (AMD EPYC).", "r²SCAN+rVV10 relaxation of a metal's crystal and slab, 4 runs (2 to 8 atoms): 20 to 46 s each on 16 vCPUs (AMD EPYC, Intel Xeon)."]}